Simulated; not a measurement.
{"formula": "CsCdBr3", "space_group": "P6_3/mmc", "property": "point defect", "of": {"defect": "Li on Cd's site"}, "method": {"name": "DD-RSH-CAM supercell at one k-point, with the atoms held where r²SCAN+rVV10 left them after a search in PBEsol, and corrected for its size", "program": "VASP 6.6.1, with our DFT code for the band gap and the permittivities, and pydefect 0.10.1 for the correction", "known_error": "Four deep acceptors' levels were 0.4 to 1.2 eV deeper than measured."}, "notes": ["Charges from +1 to −1 were calculated, in a supercell of 50 atoms whose images lie 10.1 Å apart. There, at one mean-value k-point, away from Γ, VASP relaxed nine defect structures with PBEsol, and then, with r²SCAN+rVV10, the best at each charge that the defect held. A relaxation stops, often at its first step in the second functional, once it is predicted to gain under 4 meV more in the first or 8 meV in the second, and that gain is counted. One that runs out of steps may have up to 50 meV left. The size correction (after Kumagai and Oba) uses a static permittivity of 6.8 to 10.9 by axis.", "Only the nearest neighbours are listed, so longer bonds may be left out.", "The remaining notes are on the crystal's structure and ground state.", "The gap of a halide in r²SCAN+rVV10 is typically 25 to 35% too narrow, by our tests."], "values": {"host_band_gap_eV": 5.73, "stable_charges": [0, -1], "further_charges_may_be_stable": true, "transition_levels": [{"charges": "0/-1", "above_valence_band_eV": 1.32, "below_conduction_band_eV": 4.41}]}, "structure": {"cell": {"a": 7.637, "c": 6.656}, "sites": [["Cs", "2c", "1/3", "2/3", 0.25], ["Cd", "2a", 0, 0, 0], ["Br", "6h", 0.8321, 0.6642, 0.25]], "relaxed_in": "r²SCAN+rVV10", "starting_structure": "a measured one from the Crystallography Open Database"}, "ground_state": {"method": "r²SCAN+rVV10", "program": "our DFT code", "energy_above_hull_meV_per_atom": 0, "magnetic_order": "none"}, "notes_on_the_results": {"notes": ["VASP then ran DD-RSH-CAM on three of the defect's structures and on the perfect cell, with the atoms held. Those are the states that were stable in r²SCAN or might become so, and the hybrid hasn't tested any other charge. The valence-band top is the perfect cell's highest level, moved by r²SCAN's step from its k-point to the true top, and the gap of 5.7 eV is DD-RSH-CAM's by our DFT code. DD-RSH-CAM's share of exact exchange falls from 100% at short range to 30% at long range, which is the inverse of the crystal's electronic permittivity, and is half way between at 0.4 Å.", "As the Fermi level rises through the gap, the defect's charge goes from 0 to −1. (0/−1) lies 1.32 eV above the valence-band top and 4.41 eV below the conduction-band bottom. No positive state was found to be stable in the gap (but no starting structure put a second hole into the first one's distortion).", "Counting from the valence-band top, the study from r²SCAN+rVV10's energies, in HSE06's gap of 4.1 eV, has (0/−1) at 1.21 eV. That puts (0/−1) 2.91 eV below HSE06's conduction-band bottom. That study's energy at a charge of 0 isn't plain r²SCAN's, whose self-interaction tends to spread a carrier. The trapped hole's energy is taken from its orbital, as calculated in the same structure without that carrier.", "At a charge of −1, it has 6 Br at 2.74 to 2.81 Å and 2 Cd at 3.20 Å, where Cd had 6 Br at 2.78 Å and 2 Cd at 3.33 Å. At a charge of 0, with one unpaired electron and 95% of the atoms' spin on two Br, it has 6 Br at 2.58 to 2.99 Å and 1 Cd at 3.09 Å, where Cd had 6 Br at 2.78 Å and 2 Cd at 3.33 Å (of which 1 Cd is now 3.55 Å away), and lies 0.3 Å off the site.", "With self-interaction taken out, the study in r²SCAN traps a hole 1.21 eV from the valence-band top, at a charge of 0. Methods can differ by half an eV or more on such a carrier, even on one structure.", "The remaining notes are on the crystal's structure and ground state.", "The crystal's relaxation began in space group P6_3mc with 10 atoms in the primitive cell, and ended within 0.03 Å of the higher symmetry of space group P6_3/mmc."]}, "run_times": {"this_property": ["Our DFT code, r²SCAN DFPT permittivity and Born charges with their ground state (10 atoms, 36 k-points, further k-points of its own for the field's response): 31 s on 4 vCPUs (AMD EPYC).", "Our DFT code, RPA@r²SCAN dielectric matrix at one q-point with its ground state (10 atoms, 2 k-points, 1,402 empty bands, 150 eV screening cutoff): 37 s on 16 vCPUs (AMD EPYC).", "Our DFT code, DD-RSH-CAM single point (10 atoms, 3×3×3 k-mesh): 25 s on 16 vCPUs (AMD EPYC).", "Our DFT code, DD-RSH-CAM's screened stand-in single point with band energies (10 atoms, 3×3×3 k-mesh, bands at 1 k-point): 77 s on 16 vCPUs (Intel Xeon).", "Our DFT code, r²SCAN single point, 2 runs (10 atoms): 8 s (36 k-points) and 14 s (150 k-points) on 4 vCPUs (AMD EPYC).", "Our DFT code, r²SCAN single point with band energies, 2 runs (10 atoms, 36 k-points): 10 s (bands at 8 k-points) and 17 s (bands at 40 k-points) on 4 vCPUs (AMD EPYC).", "Our DFT code, HSE06 single point with band energies (10 atoms, 3×3×3 k-mesh, bands at 1 k-point): 64 s on 16 vCPUs (Intel Xeon).", "Our DFT code, r²SCAN single point with band energies (10 atoms, 80 k-points, bands at 4 k-points): 14 s on 4 vCPUs (Intel Xeon 6975P-C).", "Our DFT code, r²SCAN DFPT Γ-point phonons, permittivity and Born charges with their ground state (10 atoms, 36 k-points, further k-points of its own for the field's response): 2.8 min on 4 vCPUs (Intel Xeon Platinum 8175M).", "pydefect, finite-size charge corrections, 15 runs: 2 to 4 s each on 4 vCPUs (AMD EPYC), summing to 37 s.", "Its runs, timed or not, include those on the perfect crystal, and the semilocal search for the defect's structures."]}}